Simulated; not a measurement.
{"formula": "Th4Cm3O14", "space_group": "C2/m", "property": "altermagnetism and spin splitting", "method": {"name": "r²SCAN", "program": "dft", "known_error": "Its classing of a given order agreed with a second analysis for all 137 antiferromagnets in our tests, so it is as sure as the calculated order and structure."}, "notes": ["The values leave out spin–orbit coupling.", "The remaining notes are on the crystal's structure and ground state.", "Nearly all the compounds of Cm from which the hull is built are copies of like elements' compounds, so a missing competing phase is likelier than usual.", "A partly filled 5f shell has several states in r²SCAN, and a calculation can end in one that is up to 0.1 eV per atom above the lowest, with another gap and another ranking of the magnetic orders.", "The moments on curium are the spins alone, without the orbital moment, which opposes the spin and is usually as large or larger. The real moments on curium, and their order, may be quite different, or they may vanish.", "r²SCAN puts the filled 5f levels of curium too high and the empty ones too low, so the real gap may be much wider than r²SCAN's, as it was by 1.5 to 2 eV in our tests of three dioxides.", "r²SCAN can choose the wrong magnetic order, or give one to a crystal that really has none."], "caution": "The crystal's structure or ground state is in some doubt; see the notes after the results.", "structure": {"cell": {"a": 12.33, "b": 5.522, "c": 8.734, "beta": 98.12}, "sites": [["Th", "4i", 0.1414, 0, 0.4279], ["Th", "4i", 0.2864, 0, 0.8586], ["Cm", "2a", 0, 0, 0], ["Cm", "4i", 0.429, 0, 0.2849], ["O", "4h", 0, 0.2564, 0.5], ["O", "8j", 0.0686, 0.2498, 0.2127], ["O", "8j", 0.1407, 0.2493, 0.928], ["O", "8j", 0.2129, 0.2531, 0.6445]], "relaxed_in": "r²SCAN", "starting_structure": "a guess, made by putting other elements into another crystal's structure, with its cell estimated from like compounds, by learned potentials and a fit to DFT's volumes"}, "values": {"is_altermagnet": false, "largest_spin_moment_within_a_sphere_μB": 5.87}, "ground_state": {"method": "r²SCAN", "program": "dft", "energy_above_hull_meV_per_atom": 21, "magnetic_order": "antiferromagnetic"}, "notes_on_the_results": {"notes": ["In the calculated order, spins are opposed in all of the Cm1–Cm2 pairs at 3.90 Å and in all of the Cm2–Cm2 pairs at 3.92 Å. An element's sites are numbered as they come in the structure. The real crystal's pattern can be another.", "It isn't an altermagnet, since a translation takes one spin's atoms to the other's, which makes the two spins' bands the same at every k-point. None of the orders that were searched is one.", "The remaining notes are on the crystal's structure and ground state.", "The ground state's band edges weren't searched for again with spin–orbit coupling, so its gap with that may be too wide."]}}